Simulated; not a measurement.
{"formula": "Hf2V3Fe", "space_group": "R-3m", "property": "magnetic moments under pressure", "method": {"name": "r²SCAN, from cells of slightly less and more volume with the shape and atoms relaxed, at 0 K", "program": "dft", "known_error": "In our tests of r²SCAN on three strongly magnetic metals, the net moment's fall with pressure was within 12% of the measured one in two of them, but three times too small in YFe₂, and in 29 crystals whose d ln m/d ln V was 1 or more, another meta-GGA found no magnetic order in half, and typically differed by a factor of two in the rest."}, "notes": ["The values leave out spin–orbit coupling.", "The remaining notes are on the crystal's structure and ground state.", "r²SCAN can give a metal moments that are too large, or that the real one lacks, and can choose the wrong order."], "caution": "The crystal's structure or ground state is in some doubt; see the notes after the results.", "values": {"log_moment_slope_with_log_volume": 9.21, "hydrostatic_bulk_modulus_GPa": 115}, "structure": {"cell": {"a": 5.186, "c": 12.108}, "sites": [["Hf", "6c", 0, 0, 0.3744], ["V", "9d", 0.5, 0, 0.5], ["Fe", "3a", 0, 0, 0]], "relaxed_in": "r²SCAN", "starting_structure": "a calculated one from the Alexandria database"}, "ground_state": {"method": "r²SCAN", "program": "dft", "energy_above_hull_meV_per_atom": 0, "magnetic_order": "ferrimagnetic", "kind_of_order_is_decided_in_this_method": false}, "notes_on_the_results": {"notes": ["With 2% less and more volume (steps of 0.02 in ln V), and the shape and atoms relaxed, in the same magnetic order, the pressure changes by +2.42 and −2.20 GPa, which is a bulk modulus of 115 GPa. Each 1% of volume changes a by 0.29% and c by 0.42%.", "The integral of the spin density's size, which is 0.67 μB per atom, changes by −20.01% when squeezed and by +16.83% when stretched, so d ln m/d ln V is 9.21. The net moment changes by −0.154 and +0.145 μB per formula unit.", "The remaining notes are on the crystal's structure and ground state.", "Learned potentials relaxed some other structures of this formula and put them higher, and DFT didn't calculate them, so one may still be lower.", "The magnetic order is undecided, since the lowest states are too close to rank with confidence."]}, "run_times": {"this_property": ["r²SCAN relaxation in a fixed cell, 7 runs (6 atoms, 1,024 k-points, spin-polarised): from 17 s to 25 s (both of those: 3 steps) on 16 vCPUs (AMD EPYC), summing to 2.3 min."]}}